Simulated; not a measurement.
{"material": "amorphous As₃₅Sb₁₇Te₄₈", "family": "chalcogenide glasses", "design": {"Ge": 0, "As": 35, "Sb": 17, "Si": 0, "Ga": 0, "chalcogens": {"Te": 100}}, "nominal_atomic_percent": {"As": 35, "Sb": 17, "Te": 48.0}, "method": "One small cell of this glass, which a learned potential quenched from the melt. r²SCAN-D3 in the DFT code relaxed the atoms without spin, in a cell whose volume the potential had set, and HSE06 was run on the result. A gap lies between a cell's highest filled and lowest empty levels at Γ. The gap without tail states leaves about four orbitals per hundred atoms out of each band. The formation energy is from the elements' crystals, with no correction. The quench is many orders of magnitude faster than any real melt's, and the glass has no hydrogen or pores, so a deposited film may be denser or lighter. This composition may crystallise or unmix when it is really melted. In tests r²SCAN-D3 lowered the potential's resting cells by 20 to 75 meV/atom, so the potential's structures are approximate. No glass with Sb and without Ge was compared with measurements. In such selenides this potential has given Sb four Se at 2.72 Å, where measured Ge–Ga–Sb–Se glasses have three at 2.58 Å, so this network may be its artefact.", "check_against_measurements": "None of these values has been checked against measurements.", "atoms_in_the_cell": {"As": 28, "Sb": 14, "Te": 38}, "shows_crystalline_order": false, "formation_energy_ev_per_atom": 0.073, "r2scan_gap_ev": 0.414, "r2scan_gap_without_tail_states_ev": 0.96, "hse06_gap_ev": 0.665, "hse06_gap_without_tail_states_ev": 1.236, "relaxation": {"converged": true, "steps": 21, "energy_change_ev": -2.932, "largest_force_left_ev_per_angstrom": 0.06}, "structure_from_the_learned_potential": {"cubic_cell_side_angstrom": 13.694, "positions_angstrom": {"As": [[11.364, 3.466, 12.64], [9.947, 7.804, 0.927], [6.163, 13.572, 11.8], [3.752, 9.27, 5.464], [12.06, 10.383, 0.762], [4.469, 10.282, 3.292], [12.549, 12.752, 1.367], [10.463, 4.053, 6.96], [6.076, 5.355, 11.031], [2.672, 1.948, 9.804], [1.332, 4.303, 0.657], [10.61, 10.306, 7.744], [5.75, 2.866, 11.21], [10.463, 7.827, 7.695], [7.85, 6.583, 1.514], [3.692, 2.556, 3.343], [3.466, 2.485, 12.094], [13.587, 9.577, 2.563], [6.792, 10.167, 4.243], [5.395, 13.519, 9.414], [1.247, 9.545, 5.693], [6.191, 12.994, 1.57], [7.238, 1.434, 2.269], [3.409, 7.077, 7.714], [4.992, 2.242, 8.949], [3.783, 0.042, 12.544], [3.065, 13.215, 10.22], [6.707, 11.92, 6.084]], "Sb": [[2.704, 4.835, 4.611], [9.944, 1.394, 7.342], [7.679, 7.587, 7.675], [0.132, 12.61, 5.645], [13.337, 10.776, 12.089], [11.279, 2.24, 1.333], [2.658, 7.753, 11.282], [10.242, 6.473, 12.313], [1.462, 7.909, 1.133], [12.26, 3.598, 4.941], [11.092, 0.787, 11.374], [10.928, 7.711, 5.037], [8.487, 9.876, 13.332], [13.22, 7.131, 8.696]], "Te": [[8.73, 1.615, 9.921], [5.438, 3.228, 1.451], [3.822, 5.885, 13.022], [7.492, 1.538, 5.835], [7.661, 7.515, 4.692], [1.083, 11.954, 2.597], [8.935, 1.073, 0.26], [1.436, 2.031, 2.035], [10.674, 11.588, 11.16], [2.676, 10.119, 13.141], [1.437, 9.564, 8.356], [11.724, 0.811, 4.703], [2.066, 5.472, 9.339], [4.957, 8.175, 9.569], [7.797, 4.98, 8.912], [7.72, 4.219, 4.979], [12.796, 1.275, 9.063], [0.101, 13.612, 12.902], [4.841, 5.17, 6.424], [7.841, 4.845, 13.083], [0.14, 3.838, 12.003], [4.346, 11.268, 7.094], [4.506, 12.911, 3.587], [13.201, 5.762, 1.844], [0.147, 7.065, 5.608], [8.854, 8.411, 10.847], [6.202, 8.373, 0.488], [8.243, 11.579, 2.538], [13.597, 12.215, 8.584], [12.006, 4.386, 9.049], [2.368, 0.709, 5.975], [6.101, 10.965, 11.722], [9.997, 4.262, 2.993], [3.603, 7.098, 2.892], [13.019, 7.692, 11.639], [1.132, 3.059, 6.708], [10.975, 10.556, 5.142], [8.012, 10.828, 8.142]]}}, "structure_relaxed_by_dft": {"cubic_cell_side_angstrom": 13.694, "positions_angstrom": {"As": [[11.235, 3.425, 12.619], [10.081, 7.335, 1.05], [6.176, 13.507, 11.908], [3.583, 9.469, 5.656], [12.332, 10.088, 0.761], [4.471, 10.329, 3.499], [12.805, 12.568, 0.97], [10.449, 4.204, 6.422], [6.129, 5.348, 11.447], [2.71, 2.015, 9.804], [1.399, 4.028, 0.703], [10.764, 10.609, 7.166], [5.765, 2.842, 11.368], [10.38, 8.191, 7.603], [7.862, 6.309, 1.508], [3.646, 2.494, 3.348], [3.431, 2.495, 12.191], [0.275, 9.557, 2.594], [6.787, 10.283, 4.506], [5.508, 13.606, 9.488], [1.0, 9.67, 5.784], [6.013, 12.939, 1.702], [7.154, 1.386, 2.238], [3.112, 7.316, 7.826], [5.099, 2.329, 9.045], [3.763, 0.013, 12.617], [3.116, 13.278, 10.235], [6.515, 12.246, 6.084]], "Sb": [[2.722, 4.943, 4.41], [9.777, 1.573, 7.183], [7.718, 7.982, 7.551], [0.532, 12.831, 6.046], [13.587, 10.006, 12.054], [11.05, 2.118, 1.296], [2.89, 7.971, 11.477], [10.255, 6.339, 12.227], [1.754, 7.765, 1.225], [12.381, 3.205, 4.735], [10.704, 1.14, 11.181], [10.827, 7.443, 5.066], [8.897, 9.593, 0.074], [13.155, 7.034, 8.75]], "Te": [[8.502, 2.15, 9.66], [5.247, 3.015, 1.288], [3.891, 5.773, 12.896], [7.193, 1.655, 5.782], [7.53, 7.475, 4.698], [1.314, 11.998, 2.276], [8.792, 0.669, 0.274], [1.282, 1.92, 2.306], [11.112, 10.981, 11.016], [3.472, 10.462, 12.847], [1.452, 9.709, 8.399], [11.993, 0.305, 4.798], [1.868, 5.598, 9.373], [4.927, 8.084, 9.549], [7.784, 5.456, 8.585], [6.824, 4.313, 4.843], [12.569, 1.735, 9.081], [0.059, 13.018, 12.212], [4.668, 4.998, 6.515], [7.774, 4.427, 13.318], [0.127, 3.255, 12.231], [4.343, 11.416, 7.382], [4.411, 13.02, 3.77], [13.577, 5.793, 2.018], [0.081, 7.031, 5.716], [9.24, 8.929, 10.905], [6.471, 8.297, 0.461], [8.167, 11.68, 2.766], [13.423, 12.652, 8.754], [11.447, 4.684, 8.844], [2.374, 1.269, 6.231], [6.082, 10.87, 11.853], [9.661, 3.907, 2.862], [3.927, 7.069, 2.979], [12.994, 6.965, 11.889], [0.677, 3.352, 6.768], [10.913, 10.281, 4.561], [8.514, 11.836, 7.855]]}}, "run_times": ["a learned potential's quench at 0.5 K/ps in LAMMPS, 4 melts to a run, 4 runs (400 atoms): 6,191 to 6,491 s each on 4 vCPUs (AMD EPYC).", "a learned potential's quench of 6 small cells in LAMMPS (81 atoms): 261 s on 4 vCPUs (AMD EPYC).", "r²SCAN-D3 relaxation, 6 runs (80 to 81 atoms): 163 to 641 s each on 16 vCPUs (AMD EPYC).", "r²SCAN-D3 single point, 6 runs (80 to 81 atoms): 9 to 19 s each on 16 vCPUs (AMD EPYC, Intel Xeon).", "HSE06 single point, 6 runs (80 to 81 atoms): 25 to 57 s each on 16 vCPUs (AMD EPYC)."]}